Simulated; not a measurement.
{"material": "amorphous Ho₂Si₂O₇ on Si", "family": "amorphous insulators on silicon, germanium and other cubic channels", "design": {"channel": "Si", "host": "Si", "guest": "Ho", "share": 0.5, "nitrogen": 0}, "what": "one cell of amorphous Ho₂Si₂O₇", "formula": "Ho20O70Si20", "method": "Quenched from the melt with the learned potential PET-MAD, which also gave the vibrations, and relaxed with its cell in r²SCAN (our DFT code). The gap with vibrations is from one snapshot, so its difference from the gap at rest is noisy. A gap is at Γ. It passes over one filled level for every 20 anions, and up to as many empty ones that are spread over fewer than ten atoms. The optical permittivity is from r²SCAN in VASP.", "check_against_measurements": {"summary": "This method failed its check, against internal photoemission from one group on 12 channels and photoemission from seven groups on silicon. Between channels, a change in the insulator's conduction edge over the channel's valence edge was 0.68 eV off (root mean square), where 0.5 was allowed and predicting no change gives 0.70. A change of insulator was 0.69 eV off for electrons, against 0.64, and 0.87 for holes, against 0.92. Without silica, both were about twice as far off as predicting no change. Against internal photoemission, the conduction edges of insulators other than silica lay 0.5 eV too low on silicon, on average, and 0.5 eV too high on germanium. Barriers for holes were 0.7 eV too high on average, and Al₂O₃'s and HfO₂'s on silicon 0.9 to 2.3 eV too high. Nine of the alloy channels weren't compared, SiGe among them. The channel's gap, which the barrier for electrons subtracts, is unchecked, as are the density, the permittivity and the bonds.", "properties": {}}, "known_limit": "Where our DFT code holds a lanthanide's 4f shell in the core, it uses pslibrary's PAW files with an added f projector. That projector was set by agreement with VASP, so a repeat in VASP isn't wholly independent.", "caveats": ["The learned potential treated Ho as Y. DFT has Ho with its 4f shell in the core, so the edges leave out any 4f levels.", "By our own rule, a cell is partly crystallised if its cations' strongest Bragg peak is over half a perfect crystal's. Glassy ones have 0.15 to 0.4 of it, and some lie between.", "The hybrid's gaps of these glasses can miss those of real films by about 2 eV either way. Silica's is 9.9 eV against a measured 8.9 (Afanas'ev and Stesmans, 2000)."], "quench_ps": 14.4, "partly_crystallised": false, "density_g_cm3": 5.509, "optical_permittivity_zz": 2.989, "gap_ev": {"r2scan": 4.934, "hse06": 5.985, "dielectric_dependent_pbe0": 7.54, "dielectric_dependent_pbe0_with_vibrations": 7.35}, "cations": {"Ho": {"anions_around": 6.65, "median_bond_angstrom": 2.296}, "Si": {"anions_around": 4.1, "median_bond_angstrom": 1.633}}, "largest_force_left_ev_angstrom": 0.041, "structure_from_learned_potential": {"lattice_angstrom": [[11.445, 0.0, 0.0], [0.0, 11.445, 0.0], [0.0, 0.0, 11.445]], "sites_fractional": [["O", 0.4168, 0.0957, 0.8398], ["Si", 0.321, 0.1002, 0.4717], ["O", 0.4671, 0.7828, 0.0863], ["O", 0.6116, 0.8985, 0.6208], ["O", 0.3455, 0.8928, 0.2615], ["Si", 0.2652, 0.0006, 0.2191], ["Si", 0.2934, 0.3526, 0.152], ["Si", 0.0294, 0.962, 0.1097], ["Si", 0.6071, 0.4274, 0.353], ["O", 0.1283, 0.9421, 0.2133], ["Ho", 0.3118, 0.7832, 0.4276], ["O", 0.267, 0.2831, 0.7786], ["O", 0.7798, 0.6897, 0.6828], ["O", 0.3258, 0.6973, 0.6378], ["O", 0.1269, 0.5308, 0.3807], ["O", 0.2419, 0.6638, 0.2508], ["Ho", 0.2511, 0.1599, 0.9534], ["O", 0.9036, 0.3845, 0.944], ["O", 0.6498, 0.73, 0.2309], ["O", 0.2728, 0.9647, 0.4971], ["Ho", 0.7124, 0.8508, 0.7787], ["Ho", 0.0928, 0.0092, 0.4315], ["Ho", 0.9134, 0.1848, 0.9612], ["O", 0.2031, 0.767, 0.8184], ["O", 0.6659, 0.9867, 0.409], ["O", 0.5144, 0.4459, 0.2483], ["O", 0.4999, 0.8458, 0.4135], ["Ho", 0.5728, 0.1855, 0.5352], ["O", 0.208, 0.0508, 0.7726], ["O", 0.6868, 0.4153, 0.0318], ["Si", 0.3323, 0.7756, 0.7617], ["Ho", 0.8627, 0.4613, 0.2526], ["O", 0.8464, 0.5738, 0.0633], ["O", 0.7923, 0.1152, 0.5429], ["O", 0.6277, 0.0336, 0.9015], ["Si", 0.9271, 0.1789, 0.248], ["O", 0.8032, 0.4566, 0.6305], ["Ho", 0.9118, 0.7703, 0.5394], ["O", 0.2869, 0.4959, 0.1256], ["O", 0.8724, 0.8382, 0.892], ["Ho", 0.0422, 0.8922, 0.8114], ["O", 0.7118, 0.7652, 0.4559], ["O", 0.3998, 0.4707, 0.772], ["O", 0.6414, 0.75, 0.9299], ["Si", 0.2725, 0.4184, 0.7477], ["Ho", 0.12, 0.3385, 0.4327], ["Ho", 0.1396, 0.6259, 0.6726], ["Ho", 0.5908, 0.2793, 0.1311], ["O", 0.1681, 0.4913, 0.8188], ["O", 0.8063, 0.1298, 0.308], ["O", 0.5526, 0.0803, 0.1289], ["Si", 0.8814, 0.0639, 0.6483], ["O", 0.0232, 0.1819, 0.3498], ["Ho", 0.5363, 0.9071, 0.2221], ["Si", 0.1886, 0.5239, 0.2516], ["O", 0.2926, 0.0477, 0.0931], ["O", 0.1848, 0.297, 0.0804], ["O", 0.979, 0.5835, 0.5721], ["O", 0.098, 0.8055, 0.4236], ["O", 0.248, 0.0934, 0.3249], ["O", 0.3757, 0.9031, 0.7221], ["O", 0.7435, 0.1619, 0.0477], ["O", 0.8988, 0.9435, 0.419], ["Si", 0.5529, 0.1468, 0.8421], ["Ho", 0.5544, 0.4514, 0.8748], ["O", 0.9194, 0.4113, 0.4244], ["O", 0.0785, 0.2436, 0.8966], ["O", 0.6897, 0.5473, 0.3707], ["O", 0.0198, 0.3567, 0.6115], ["O", 0.9207, 0.2971, 0.1728], ["Si", 0.7994, 0.4745, 0.9741], ["O", 0.432, 0.7302, 0.8505], ["Ho", 0.4392, 0.5315, 0.572], ["Si", 0.7367, 0.5583, 0.7051], ["O", 0.8527, 0.9276, 0.6684], ["O", 0.7495, 0.5238, 0.8474], ["Si", 0.7989, 0.0406, 0.4162], ["O", 0.4452, 0.1372, 0.4119], ["O", 0.4032, 0.2853, 0.1054], ["O", 0.0439, 0.7855, 0.6622], ["O", 0.2462, 0.3786, 0.2863], ["Si", 0.6145, 0.8708, 0.4868], ["O", 0.2101, 0.1879, 0.5166], ["O", 0.6037, 0.1771, 0.7168], ["Ho", 0.4349, 0.6139, 0.2028], ["O", 0.5022, 0.5787, 0.0077], ["Si", 0.509, 0.7156, 0.969], ["O", 0.5979, 0.5401, 0.6915], ["O", 0.5509, 0.2616, 0.9228], ["O", 0.9634, 0.838, 0.1268], ["O", 0.4197, 0.6199, 0.4072], ["O", 0.9558, 0.0796, 0.1462], ["Si", 0.7247, 0.6825, 0.3392], ["Ho", 0.798, 0.7667, 0.0504], ["Si", 0.6619, 0.0478, 0.0441], ["Ho", 0.0871, 0.4269, 0.9855], ["O", 0.8659, 0.6711, 0.3162], ["Ho", 0.0537, 0.7267, 0.2645], ["O", 0.0147, 0.0668, 0.5995], ["O", 0.3919, 0.1092, 0.6141], ["O", 0.7017, 0.3412, 0.2919], ["O", 0.8947, 0.1321, 0.7719], ["O", 0.0657, 0.5262, 0.1689], ["Si", 0.3437, 0.0391, 0.7275], ["Ho", 0.1001, 0.2083, 0.7055], ["O", 0.0675, 0.9989, 0.9796], ["O", 0.5547, 0.3819, 0.4777], ["Si", 0.9269, 0.4523, 0.5597], ["O", 0.2534, 0.4544, 0.6085], ["O", 0.7074, 0.9276, 0.099]]}, "structure_after_r2scan": {"lattice_angstrom": [[11.873, 0.341, 0.232], [0.341, 11.364, 0.225], [0.232, 0.225, 11.145]], "sites_fractional": [["O", 0.4055, 0.1149, 0.8406], ["Si", 0.3191, 0.1179, 0.4702], ["O", 0.4635, 0.7592, 0.103], ["O", 0.6573, 0.8948, 0.627], ["O", 0.3576, 0.8948, 0.2777], ["Si", 0.2716, 0.9991, 0.2292], ["Si", 0.2976, 0.3423, 0.1353], ["Si", 0.0512, 0.9435, 0.1266], ["Si", 0.6099, 0.4199, 0.355], ["O", 0.1423, 0.9391, 0.2372], ["Ho", 0.3433, 0.8061, 0.4552], ["O", 0.2206, 0.3191, 0.7769], ["O", 0.7652, 0.7029, 0.7168], ["O", 0.3519, 0.7136, 0.642], ["O", 0.0701, 0.5165, 0.3168], ["O", 0.2123, 0.6447, 0.233], ["Ho", 0.2178, 0.1211, 0.9516], ["O", 0.9166, 0.416, 0.9246], ["O", 0.6654, 0.7356, 0.2419], ["O", 0.2795, 0.9823, 0.5135], ["Ho", 0.7107, 0.864, 0.8202], ["Ho", 0.106, 0.0045, 0.4482], ["Ho", 0.8795, 0.227, 0.9579], ["O", 0.1946, 0.8072, 0.7703], ["O", 0.6966, 0.9638, 0.4025], ["O", 0.5404, 0.4573, 0.2377], ["O", 0.5215, 0.8525, 0.4333], ["Ho", 0.5623, 0.2036, 0.5144], ["O", 0.2142, 0.0706, 0.7604], ["O", 0.7218, 0.3704, 0.0246], ["Si", 0.3302, 0.7946, 0.7623], ["Ho", 0.9105, 0.4727, 0.2291], ["O", 0.8167, 0.5719, 0.0703], ["O", 0.7997, 0.1039, 0.5413], ["O", 0.6136, 0.0414, 0.8954], ["Si", 0.9388, 0.1652, 0.2401], ["O", 0.8189, 0.4944, 0.6292], ["Ho", 0.8807, 0.7781, 0.588], ["O", 0.2881, 0.4876, 0.1015], ["O", 0.8694, 0.8273, 0.9256], ["Ho", 0.0197, 0.8786, 0.8302], ["O", 0.7205, 0.7355, 0.4688], ["O", 0.4013, 0.4505, 0.7559], ["O", 0.6015, 0.7478, 0.9042], ["Si", 0.2683, 0.4429, 0.7304], ["Ho", 0.1012, 0.3286, 0.4119], ["Ho", 0.1499, 0.664, 0.643], ["Ho", 0.5942, 0.2667, 0.1443], ["O", 0.1815, 0.5367, 0.8024], ["O", 0.8284, 0.1055, 0.3006], ["O", 0.5584, 0.069, 0.1402], ["Si", 0.882, 0.0783, 0.658], ["O", 0.026, 0.1708, 0.3468], ["Ho", 0.5382, 0.886, 0.2203], ["Si", 0.1674, 0.5151, 0.1993], ["O", 0.3012, 0.041, 0.0972], ["O", 0.2183, 0.2885, 0.0401], ["O", 0.9803, 0.6134, 0.5195], ["O", 0.1463, 0.7917, 0.4706], ["O", 0.2471, 0.0979, 0.3298], ["O", 0.3913, 0.9175, 0.7317], ["O", 0.7475, 0.131, 0.0466], ["O", 0.9197, 0.9242, 0.4395], ["Si", 0.537, 0.1597, 0.8393], ["Ho", 0.5474, 0.4451, 0.864], ["O", 0.9134, 0.4102, 0.4209], ["O", 0.0568, 0.2198, 0.9012], ["O", 0.703, 0.5241, 0.3651], ["O", 0.0312, 0.3878, 0.6017], ["O", 0.9164, 0.2882, 0.1666], ["Si", 0.7963, 0.4763, 0.9719], ["O", 0.3817, 0.7354, 0.8829], ["Ho", 0.4447, 0.544, 0.5711], ["Si", 0.7278, 0.5711, 0.7119], ["O", 0.8673, 0.9441, 0.7108], ["O", 0.7273, 0.5182, 0.8521], ["Si", 0.8162, 0.0236, 0.42], ["O", 0.4357, 0.1558, 0.4007], ["O", 0.4174, 0.285, 0.1504], ["O", 0.9999, 0.74, 0.716], ["O", 0.2168, 0.3729, 0.2587], ["Si", 0.6393, 0.8618, 0.4937], ["O", 0.2034, 0.2025, 0.5176], ["O", 0.5832, 0.1985, 0.7084], ["Ho", 0.4096, 0.5971, 0.203], ["O", 0.4938, 0.5642, 0.9989], ["Si", 0.4889, 0.7064, 0.9691], ["O", 0.5991, 0.5481, 0.6838], ["O", 0.5432, 0.2632, 0.9329], ["O", 0.9795, 0.8306, 0.1674], ["O", 0.4132, 0.6339, 0.3961], ["O", 0.9833, 0.0739, 0.135], ["Si", 0.7332, 0.6619, 0.3432], ["Ho", 0.82, 0.7636, 0.0998], ["Si", 0.655, 0.0366, 0.0385], ["Ho", 0.1034, 0.4103, 0.9342], ["O", 0.8657, 0.6598, 0.2946], ["Ho", 0.0557, 0.7132, 0.33], ["O", 0.0139, 0.0733, 0.6071], ["O", 0.3916, 0.1294, 0.6077], ["O", 0.6602, 0.2863, 0.3333], ["O", 0.878, 0.172, 0.7626], ["O", 0.0667, 0.504, 0.1022], ["Si", 0.3478, 0.0553, 0.7247], ["Ho", 0.0894, 0.2191, 0.7011], ["O", 0.1031, 0.9504, 0.9914], ["O", 0.5399, 0.3994, 0.4832], ["Si", 0.933, 0.4784, 0.5433], ["O", 0.2626, 0.4904, 0.5898], ["O", 0.6871, 0.9, 0.0673]]}, "run_times": ["r²SCAN and HSE06 on the channel's crystal in our DFT code (8 atoms): 26 s on 16 vCPUs (Intel Xeon).", "melt, quench and vibrations of the glass with PET-MAD, 6 runs (110 atoms): 1,459 to 1,512 s each on 4 vCPUs (AMD EPYC).", "r²SCAN relaxation of the glass in our DFT code, 6 runs (110 atoms): 157 to 407 s each on 16 vCPUs (AMD EPYC, Intel Xeon).", "levels of the glass in our DFT code, once with HSE06 and twice with dielectric-dependent PBE0, 6 runs (110 atoms): 217 to 561 s each on 16 vCPUs (AMD EPYC, Intel Xeon).", "melt and quench of the insulator on the channel with PET-MAD, 10 runs (225 atoms): 557 to 1,465 s each on 16 vCPUs (AMD EPYC, Intel Xeon).", "r²SCAN relaxation of the stack in our DFT code, 10 runs (225 atoms): 136 to 339 s each on 16 vCPUs (AMD EPYC, Intel Xeon)."]}